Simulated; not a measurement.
{"formula": "IrSiS", "space_group": "P2_1", "property": "elastic stiffness", "method": {"name": "r²SCAN, from the stresses under strains of about 1% with the atoms relaxed, at 0 K", "program": "dft", "known_error": "In our tests of r²SCAN on semiconductors and insulators without moments, the bulk modulus was typically 6% from the measured one (167 crystals), and the shear modulus 4%, mostly too high (57)."}, "notes": ["The constants are the independent ones, in Voigt's notation, with x along a and y in the plane of a and b.", "The first three moduli are a polycrystal's, as Hill's means of Reuss's and Voigt's bounds, and they give the sound speeds and the Debye temperature. The hydrostatic bulk modulus is a single crystal's, in the limit of zero pressure. The minimum conductivity is Cahill's estimate of what vibrations alone would carry in the same solid fully disordered, at high temperature, and isn't the crystal's.", "An elastically stable crystal can still have unstable vibrations.", "The values leave out spin–orbit coupling."], "structure": {"cell": {"a": 5.876, "b": 5.864, "c": 5.974, "beta": 112.9}, "sites": [["Ir", "2a", 0.2221, 0, 0.4557], ["Ir", "2a", 0.2284, 0.5012, 0.956], ["Si", "2a", 0.162, 0.8666, 0.0631], ["Si", "2a", 0.3447, 0.3718, 0.3783], ["S", "2a", 0.1656, 0.6138, 0.5585], ["S", "2a", 0.3459, 0.1054, 0.877]], "relaxed_in": "r²SCAN", "starting_structure": "a calculated one from the Alexandria database"}, "values": {"bulk_modulus_GPa": 177, "shear_modulus_GPa": 111, "young_modulus_GPa": 275, "poisson_ratio": 0.24, "elastically_stable": true, "elastic_constants_GPa": {"C11": 337, "C12": 83.6, "C13": 95.1, "C22": 377, "C23": 84.1, "C33": 356, "C44": 94.8, "C55": 101, "C66": 108, "C15": 21.2, "C25": -19.6, "C35": -24.2, "C46": -22.9}, "density_g_per_cm3": 8.84, "hydrostatic_bulk_modulus_GPa": 177, "bulk_modulus_bounds_GPa": [177, 177], "shear_modulus_bounds_GPa": [107, 115], "universal_anisotropy_index": 0.34, "bulk_over_shear_modulus": 1.59, "young_moduli_along_x_y_z_GPa": [292, 341, 312], "linear_compressibilities_along_x_y_z_per_TPa": [1.96, 1.82, 1.88], "longitudinal_sound_speed_km_per_s": 6.06, "transverse_sound_speed_km_per_s": 3.54, "mean_sound_speed_km_per_s": 3.93, "debye_temperature_K": 466, "minimum_lattice_thermal_conductivity_W_per_m_K": 1.2}, "ground_state": {"method": "r²SCAN", "program": "dft", "energy_above_hull_meV_per_atom": 41, "magnetic_order": "none"}, "notes_on_the_results": {"notes": ["The remaining notes are on the crystal's structure and ground state.", "The crystal lies 41 meV per atom above another structure of this formula, one built by analogy with a form of IrSiTe, in space group P2_1/c.", "At its size, the gap in r²SCAN is typically 20 to 40% too narrow, by our tests, and can be under half the real one."]}, "run_times": {"this_property": ["r²SCAN relaxation in a fixed cell for the elastic constants, 8 runs (12 atoms, 96 k-points): from 8 s (6 steps) to 21 s (5 steps) on 16 vCPUs (AMD EPYC), summing to 1.9 min."]}}